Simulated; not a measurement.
{"formula": "SrPdZn", "space_group": "P6_3/mmc", "property": "orbital make-up of the electronic states", "method": {"name": "r²SCAN, with Löwdin's projections of the states", "program": "our DFT code", "known_error": "In our tests on 61 crystals, our DFT code and VASP agreed within 0.05 eV on a centre and 1 point on a share nine times in ten, but another choice of orbitals often changes a share by 10 to 60% of itself, and typically moves a centre by 0.1 eV, or by 0.3 for an early metal's d and 0.7 for a metal's p."}, "notes": ["Our DFT code projects the states on free atoms' orbitals, made orthogonal by Löwdin's method, and our own script averages over energy, so counts and shares are approximate.", "A shell's centre is the mean energy of the middle 80% of its filled states, over all its element's atoms, and its marks are the means around their 10% and 90% points. Its count includes its share of the bonds, so a formally empty shell has one too.", "In our tests against measurement (in arXiv:1505.05245 and arXiv:2007.11150), r²SCAN put the d states of Zn and Cd 1.6 to 3.2 eV too high.", "Energies are from the Fermi level, and states are counted down to −12 eV, or −17 for Zn 3d. A shell may have gaps between its marks, so its centre is a mean and needn't be a level. Weight in a distant band can pull a mark far out, and the centre too.", "Densities of states are of both spins, and are converged to about 5%, except beside narrow peaks and in dips. Those at the Fermi level are averaged over about 0.1 eV, so beside a steep edge they take in its tail.", "The empty d shell of Sr is projected on for the shares, and not for the counts.", "The d shell of Sr is wide enough to take in part of the neighbours' states, so its weight at the Fermi level can be too high."], "caution": "Some of these results are doubtful; see the notes after them.", "structure": {"cell": {"a": 4.384, "c": 8.633}, "sites": [["Sr", "2a", 0, 0, 0], ["Pd", "2c", "1/3", "2/3", 0.25], ["Zn", "2d", "1/3", "2/3", 0.75]], "relaxed_in": "r²SCAN", "starting_structure": "a calculated one from the Alexandria database"}, "values": {"filled_shells": {"Pd 4d": {"electrons_per_atom": 9.7, "centre_eV": -2.96, "lower_mark_eV": -3.8, "upper_mark_eV": -2.4}, "Zn 3d": {"electrons_per_atom": 10.0, "centre_eV": -7.44, "lower_mark_eV": -7.5, "upper_mark_eV": -7.4}}, "states_at_the_fermi_level_per_eV_per_atom": 0.4, "mean_states_per_eV_per_atom_in_ranges_from_the_fermi_level": {"−1.5 to 0 eV": 0.3, "−0.3 to 0 eV": 0.33, "0 to 0.3 eV": 0.48, "0 to 1.5 eV": 0.63}, "shares_at_the_fermi_level_percent": {"Sr 4d": 36, "Pd 4d": 10, "Zn 3d": 1, "the rest": 54}, "states_at_the_fermi_level_per_eV_per_atom_of_its_element": {"Sr 4d": 0.43, "Pd 4d": 0.12, "Zn 3d": 0.006}}, "ground_state": {"method": "r²SCAN", "program": "our DFT code", "energy_above_hull_meV_per_atom": 0, "magnetic_order": "none"}, "notes_on_the_results": {"notes": ["Within 1.5 eV of the Fermi level the density of states, per eV and atom and averaged over about 0.1 eV, is highest (0.83) at +1.40 eV. Within 1.5 eV of the Fermi level it is lowest (0.27) at −0.35 eV.", "The rest of the states lies in shells that aren't named, such as most elements' outer s, or in no orbital, as between the atoms. At the Fermi level it is so large that the named shells are a poor description. Most metals' empty p shells aren't projected on, so their neighbours' counts and shares take in part of that weight."]}, "run_times": {"this_property": ["Our DFT code, r²SCAN single point with density of states, 2 runs (6 atoms, 324 k-points, 2,312-point k-mesh for the density of states): 25 to 27 s each on 4 vCPUs (AMD EPYC).", "Of these, the runs added for the analysis of the shells (methods run: r²SCAN) used 1.7 vCPU-minutes.", "Of these, the runs added for the analysis of the Fermi level (methods run: r²SCAN) used 1.8 vCPU-minutes.", "A calculation may also rest on runs that weren't added for it."]}}